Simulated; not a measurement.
{"formula": "AuZn12Ga6", "space_group": "R-3", "property": "orbital make-up of the electronic states", "method": {"name": "r²SCAN, with Löwdin's projections of the states", "program": "our DFT code", "known_error": "In our tests on 61 crystals, our DFT code and VASP agreed within 0.05 eV on a centre and 1 point on a share nine times in ten, but another choice of orbitals often changes a share by 10 to 60% of itself, and typically moves a centre by 0.1 eV, or by 0.3 for an early metal's d and 0.7 for a metal's p."}, "notes": ["Our DFT code projects the states on free atoms' orbitals, made orthogonal by Löwdin's method, and our own script averages over energy, so counts and shares are approximate.", "A shell's centre is the mean energy of the middle 80% of its filled states, over all its element's atoms, and its marks are the means around their 10% and 90% points. Its count includes its share of the bonds, so a formally empty shell has one too.", "In our tests against measurement (in arXiv:1505.05245 and arXiv:2007.11150), r²SCAN put the d states of Zn and Cd 1.6 to 3.2 eV too high.", "Energies are from the Fermi level, and states are counted down to −12 eV, or −17 for Zn 3d, Ga 4s and Ga 4p. A shell may have gaps between its marks, so its centre is a mean and needn't be a level. Weight in a distant band can pull a mark far out, and the centre too.", "Densities of states are of both spins, and are converged to about 5%, except beside narrow peaks and in dips. Those at the Fermi level are averaged over about 0.1 eV, so beside a steep edge they take in its tail.", "These states are calculated without spin–orbit coupling, which would split Au 5d."], "caution": "Some of these results are doubtful; see the notes after them.", "structure": {"cell": {"a": 10.439, "c": 10.274}, "sites": [["Au", "3a", 0, 0, 0], ["Zn", "18f", 0.0486, 0.2565, 0.9337], ["Zn", "18f", 0.0524, 0.2565, 0.4421], ["Ga", "18f", 0.0333, 0.1689, 0.6932]], "relaxed_in": "r²SCAN", "starting_structure": "a calculated one from the Alexandria database"}, "values": {"filled_shells": {"Au 5d": {"electrons_per_atom": 9.8, "centre_eV": -4.8, "lower_mark_eV": -6.8, "upper_mark_eV": -3.7}, "Zn 3d": {"electrons_per_atom": 10.0, "centre_eV": -7.75, "lower_mark_eV": -8.2, "upper_mark_eV": -7.3}, "Ga 4s": {"electrons_per_atom": 1.5, "centre_eV": -6.62, "lower_mark_eV": -9.9, "upper_mark_eV": -1.9}, "Ga 4p": {"electrons_per_atom": 3.0, "centre_eV": -3.63, "lower_mark_eV": -8.2, "upper_mark_eV": -0.7}}, "states_at_the_fermi_level_per_eV_per_atom": 0.29, "mean_states_per_eV_per_atom_in_ranges_from_the_fermi_level": {"−1.5 to 0 eV": 0.3, "−0.3 to 0 eV": 0.22, "0 to 0.3 eV": 0.31, "0 to 1.5 eV": 0.29}, "shares_at_the_fermi_level_percent": {"Ga 4p": 44, "Ga 4s": 10, "Zn 3d": 2, "Au 5d": 1, "the rest": 43}, "states_at_the_fermi_level_per_eV_per_atom_of_its_element": {"Au 5d": 0.055, "Zn 3d": 0.009, "Ga 4s": 0.093, "Ga 4p": 0.41}}, "ground_state": {"method": "r²SCAN", "program": "our DFT code", "energy_above_hull_meV_per_atom": 85, "magnetic_order": "none"}, "notes_on_the_results": {"notes": ["Within 1.5 eV of the Fermi level the density of states, per eV and atom and averaged over about 0.1 eV, is highest (0.37) at +0.40 eV. Within 1.5 eV of the Fermi level it is lowest (0.19) at −0.15 eV.", "The rest of the states lies in shells that aren't named, such as most elements' outer s, or in no orbital, as between the atoms. At the Fermi level it is so large that the named shells are a poor description. Most metals' empty p shells aren't projected on, so their neighbours' counts and shares take in part of that weight."]}, "run_times": {"this_property": ["Our DFT code, r²SCAN single point with density of states (19 atoms, 6×6×6 k-mesh, 10×10×10 k-mesh for the density of states): 71 s on 16 vCPUs (Intel Xeon)."]}}